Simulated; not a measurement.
{"formula": "MgPd4Sn", "space_group": "C2/m", "property": "plasma frequency and Fermi velocity", "method": {"name": "r²SCAN", "program": "The DFT code and BoltzTraP2 26.3.1", "known_error": "In our tests on 28 metals, its plasma frequencies missed the measured ones by 13% in the median and were mostly too high, most of all in the magnets Fe and FeSn, at 1.7 and 2.6 times the measured."}, "notes": ["The sums over the Fermi surface are at 300 K, without spin–orbit coupling. The plasma frequency is Drude's, unscreened. All electrons are taken to have one mean free path λ, which isn't calculated. Correlations that make electrons heavier are left out."], "caution": "Some of these results are doubtful; see the notes after them.", "structure": {"cell": {"a": 9.309, "b": 3.704, "c": 5.89, "beta": 108.87}, "sites": [["Mg", "2a", 0, 0, 0], ["Pd", "4i", 0.3353, 0, 0.1688], ["Pd", "4i", 0.341, 0, 0.6712], ["Sn", "2c", 0, 0, 0.5]], "relaxed_in": "r²SCAN", "starting_structure": "a calculated one from the Alexandria database"}, "values": {"plasma_frequency_eV": 6.1, "rms_fermi_velocity_1e5_m_per_s": 7.94, "resistivity_times_mean_free_path_1e-16_ohm_m2": 10.9, "lowest_plasma_frequency_eV": 5.26, "highest_plasma_frequency_eV": 6.64, "resistivity_times_mean_free_path_along_best_axis_1e-16_ohm_m2": 9.3, "resistivity_times_mean_free_path_along_worst_axis_1e-16_ohm_m2": 14.1}, "ground_state": {"method": "r²SCAN", "program": "dft", "energy_above_hull_meV_per_atom": 93, "magnetic_order": "none"}, "notes_on_the_results": {"notes": ["The plasma frequency is 6.64 eV at 7° from a, 6.31 along b and 5.26 at 7° from the normal to the ab plane, with a root mean square of 6.10. On their own k-mesh, these sums have 0.36 states per eV and atom at the Fermi level.", "The resistivity times λ is 9.30 × 10⁻¹⁶ Ω m² at 8° from the normal to the bc plane, 10.4 along b and 14.1 at 8° from c, with a harmonic mean of 10.9.", "A check of the slopes at some points suggests that the interpolation makes the plasma frequency about 3% too low."]}, "run_times": {"this_property": ["r²SCAN single point with band energies (6 atoms, 525 k-points, bands at 216 k-points): 15 s on 4 vCPUs (AMD EPYC).", "r²SCAN single point with band energies, 17 runs (6 atoms, 525 k-points): from 7 s (bands at 320 k-points) to 40 s (bands at 1,478 k-points) on 16 vCPUs, summing to 5.9 min.", "BoltzTraP2, band interpolation and Boltzmann transport, 3 runs (6 atoms, 4 bands): from 14 s (216 irreducible k-points) to 17 s (1,513 irreducible k-points) on 4 vCPUs (AMD EPYC), summing to 47 s.", "BoltzTraP2, band interpolation and Boltzmann transport, 2 runs (6 atoms, 4 bands): 48 s (4,338 irreducible k-points) and 6.6 min (11,827 irreducible k-points) on 32 vCPUs (Intel Xeon).", "Together these used 5.6 vCPU-hours."]}}